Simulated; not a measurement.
{"reaction": "[Ag(C₂H₃N₃)(H₂O)₂]⁺ + C₂H₃N₃ ⇌ [Ag(C₂H₃N₃)₂]⁺ + 2 H₂O", "what": "Binding of C₂H₃N₃, to give Ag(I) with 2 × 1,2,4-triazole, at a net charge of +1", "ligand": {"name": "1,2,4-triazole", "as_a_neutral_molecule": "C₂H₃N₃", "SMILES_without_its_movable_protons,_and_with_its_donors_numbered": "c1[n:3]c[n-:1][n:2]1"}, "about": "An equilibrium in water at 25 °C and infinite dilution, of the sort that decides what wet etches, cleans and polishes dissolve and keep in solution. A complex here has one central atom, and is given in its lowest form found, with whatever number of bound waters that has. Ions and ligands are crossed to fill series, so many of these species would really precipitate, polymerise or react further, or form too slowly to be seen, and none of that is considered.", "series": ["Binding of C₂H₃N₃, to give M(I) with 2 × 1,2,4-triazole, at a net charge of +1", "Binding of L, with a charge of 0, to give Ag(I) with 2 × L, at a net charge of +1", "Binding of C₂H₃N₃, to give Ag(I) with n × 1,2,4-triazole, at a net charge of +1"], "method": {"solvent": "There are two models of the water, both inside a continuum. The fuller one gives each solute 12 explicit outer waters, beyond any that are bound to its centre. The other has no outer waters. The continuum has no hydrogen bonds, and hydrates small or highly charged ions too weakly, so without outer waters a reaction that neutralises charge is often too favourable by many powers of ten.", "structures": "The learned potential OrbMol-v2, with a cheap continuum and corrections from DFT, searched the number of bound waters, the donors, the protons' places, the shape and the conformation. The lowest forms were then relaxed in B3LYP-D4 by PySCF, in C-PCM water with SMD's radii, with def2-SVP on H to F, def2-TZVP on heavier atoms (less the main groups' f functions), and diffuse functions on N, chalcogens and halogens. They were ranked by their free energy in ωB97M-V, the main method, less 8 kJ/mol for each bound water, which is our estimate of its gain from outer waters. The lowest was given outer waters, as were any close second and any likely form with one or two more bound waters, which may last only among outer ones. The lowest of those was then taken, by that method and the potential's vibrations, or by DFT's own where those were in doubt. It's used in every method. The model with no outer waters uses the form from which that cluster was begun, which needn't be its own lowest. Except under its clusters, a species is described below as it is with no outer waters.", "outer_waters": "The learned potential searched about 250 arrangements of the outer waters on that form, and B3LYP-D4 relaxed the whole of the likeliest cluster in which the solute keeps its protons and ligands. Its vibrations are from one-sided differences of DFT's forces, less the potential's estimate of their anharmonic error. A solute X has the chemical potential of X(H₂O)₁₂, less that of (H₂O)₁₂ at a twelfth of the liquid's concentration. One minimum so stands for the liquid's many arrangements. Bound waters may come off as it relaxes, which leaves more than 12 outer ones, and those further ones are subtracted at water's own chemical potential. The solute's conformation isn't searched again among the waters, so it may keep an inner hydrogen bond that they would really open. A free ligand, or an ion with only water's ligands, usually has the mean of two or three independent searches. Any CCSD(T) value with outer waters is ωB97M-V's, plus what CCSD(T) changes in the reaction without them, in which each proton is for this counted as H₃O⁺ less H₂O. There is none if a species has another form among the waters.", "free_energies": "All methods share the terms for nuclear motion: a rigid rotor with B3LYP-D4's unscaled harmonic vibrations, from differences of its forces, with Grimme's free-rotor entropy for modes under about 100 cm⁻¹. Small imaginary wavenumbers, which waters' nearly free turns often give, count as real. The terms include the spin's multiplicity and the symmetry number, which for a complex and its clusters is that of its donors on the nearest ideal polyhedron, halved if it's chiral and its ligand isn't. A linear complex has the whole molecule's, if that is larger. Other forms, conformers and orbital degeneracy aren't counted. Solutes are at 1 mol/L, and water is the pure liquid.", "energies": "Final energies are single points by PySCF, in the def2-TZVPD basis with density fitting, in SMD's continuum of water at 25 °C, with SMD18's radii for Br and I and at least 2 Å for each metal. Elements past Kr have def2's scalar-relativistic core potentials, and there is no other relativity, no spin–orbit coupling and no counterpoise correction. The second continuum is C-PCM, with 1.2 times the van der Waals radii (1.32 Å for H, and at least 2.4 Å for metals) and no surface tensions. The values in a vacuum are on the same structures. There most ions with two or more negative charges don't bind their last electrons, which only the basis holds in. CCSD(T) is a composite estimate of its basis limit in a vacuum, with ωB97M-V's solvation energy added: Hartree–Fock in quadruple zeta, MP2's correlation extrapolated from triple and quadruple zeta (both by PySCF), and Psi4's DLPNO-CCSD(T) less its local MP2 in triple zeta, with its normal cut-offs, but for a tight one on pairs and looser ones on triples. The bases are jun-cc-pV(n+d)Z for H, B to F and Al to Cl, cc-pwCVnZ for the d block, and aug-cc-pwCVnZ less its highest diffuse shell for the heavier p block, with core potentials from Cu on. The d block's outer cores and the heavier p block's d shells are correlated, and other cores are frozen. On 14 small reactions of ours, the local approximation was 0.014 eV (0.6% of their mean size) from canonical CCSD(T) on average, and at most 0.04 eV (3%), and bound every complex a little too weakly.", "water": "With outer waters, a water molecule's chemical potential is the step from (H₂O)₁₂ to (H₂O)₁₃, by the means of about 16 searches of each. Without them, it's that of one molecule in the continuum, at 55.34 mol/L.", "properties": "Charges, spins and Wiberg's bond orders are of ωB97M-V's orbitals in SMD, in intrinsic atomic orbitals that are built on the free atoms' Hartree–Fock orbitals. The frontier levels are that calculation's too, where the lowest empty one is often a diffuse state, and the dipole is about the centre of mass.", "tests": "Of 464 species that were searched again with twice the starts, 13 came out over 14 kJ/mol lower with outer waters, which is 2.5 powers of ten in a constant, and 13 as much higher. The largest fall was 25 kJ/mol. Of 925 searches of outer waters on ions that had several, 1 ended over 25 kJ/mol above their middle one, or the lower of two. Such a stray is left out, but wouldn't be noticed in a complex with a ligand, which nearly always has only one. In 189 reactions with no outer waters, ωB97M-V/def2-QZVPPD was 2.9 kJ/mol from the main method on average (4.2% of their free energies' mean size). In 189 reactions with no outer waters, ωB97M-V by Psi4 was 0.9 kJ/mol from the main method on average (1.3% of their free energies' mean size).", "runs": "The runs below include those on rival forms, whose warnings needn't apply to the forms that are used."}, "results": [{"model": "with 12 outer waters", "equation": "[Ag(C₂H₃N₃)(H₂O)₂]⁺ + C₂H₃N₃ ⇌ [Ag(C₂H₃N₃)₂]⁺ + 2 H₂O", "known_error": "Against 553 binding constants that were measured, or follow from measured constants, ωB97M-V's values with 12 outer waters were 2.5 powers of ten off on average (50% of their mean size), with a mean error of +1.8. The other methods' average misses were: PBE0-D3(BJ) 3.3, r²SCAN-D4 2.9, CCSD(T) 2.5 (on 131). Between like-charged cases that differ only in the ion or the ligand, the 2741 changes were off by 67% of their measured mean size, and 92% of the 1754 of a power of ten or more had the right sign. Within one oxidation state, the 2708 changes were off by 67% of their measured mean size, and 92% of the 1736 of a power of ten or more had the right sign. The check of ωB97M-V, whose marks were 2 powers of ten, 50% and 85%, was missed. For the 270 with a ligand that we class, like this one, as binding by one donor, the mean error was +0.3, with a standard deviation of 1.9. For the 8 with this case's charges, the mean error was +0.3, with a standard deviation of 1.5. For the 23 with this ion, the mean error was +0.3, with a standard deviation of 2.7. Too few have this ligand to give an error for those.", "scatter": "Independent searches of one solute's outer waters scatter by about 6 kJ/mol, which here is a standard deviation of about 1.5 in the value.", "log₁₀ K of binding": {"ωB97M-V": 3.3, "PBE0-D3(BJ)": 6.3, "r²SCAN-D4": 4.2, "CCSD(T)": 5.0}, "agreement": "The 4 methods agree in sign, and span 3.0, or 91% of ωB97M-V's value. They share the structures and the model of the water, whose errors aren't in that spread."}, {"model": "with no outer waters", "equation": "[Ag(C₂H₃N₃)(H₂O)₂]⁺ + C₂H₃N₃ ⇌ [Ag(C₂H₃N₃)₂]⁺ + 2 H₂O", "known_error": "Against 553 binding constants that were measured, or follow from measured constants, ωB97M-V's values with no outer waters were 9.3 powers of ten off on average (185% of their mean size), with a mean error of +9.3. The other methods' average misses were: PBE0-D3(BJ) 10.0, r²SCAN-D4 10.1, LC-ωPBE-D3(BJ) 10.4, CCSD(T) 9.1 (on 188). Between like-charged cases that differ only in the ion or the ligand, the 2741 changes were off by 121% of their measured mean size, and 93% of the 1754 of a power of ten or more had the right sign. Within one oxidation state, the 2708 changes were off by 120% of their measured mean size, and 93% of the 1736 of a power of ten or more had the right sign. The check of ωB97M-V, whose marks were 2 powers of ten, 50% and 85%, was missed. For the 270 with a ligand that we class, like this one, as binding by one donor, the mean error was +6.9, with a standard deviation of 5.1. For the 8 with this case's charges, the mean error was +3.2, with a standard deviation of 1.3. For the 23 with this ion, the mean error was +4.9, with a standard deviation of 3.1. Too few have this ligand to give an error for those.", "log₁₀ K of binding": {"ωB97M-V": 3.5, "PBE0-D3(BJ)": 5.0, "r²SCAN-D4": 4.4, "LC-ωPBE-D3(BJ)": 5.3, "CCSD(T)": 5.3}, "agreement": "The 5 methods agree in sign, and span 1.8, or 51% of ωB97M-V's value. They share the structures and the model of the water, whose errors aren't in that spread.", "in_another_continuum": {"ωB97M-V in C-PCM": 4.0}}], "free_energy's_parts_kJ_per_mol": {"ωB97M-V energy in a vacuum": -43.3, "ωB97M-V SMD solvation": 19.5, "B3LYP-D4 nuclear motion, with spin and symmetry": 3.5, "total with no outer waters": -20.2, "ωB97M-V change to the model with outer waters": 1.5, "total with 12 outer waters": -18.7}, "species": [{"species": "[Ag(C₂H₃N₃)(H₂O)₂]⁺", "spin": "singlet", "coordination_number": 3, "shape": "distorted T-shaped", "opposite_each_other": ["H₂O and ring N (like atom 3) of C₂H₃N₃"], "bonds_to_the_centre": [{"donor": "ring N (like atom 3) of C₂H₃N₃", "B3LYP-D4_lengths_Å": [2.142], "ωB97M-V_bond_orders": [0.27]}, {"donor": "H₂O", "B3LYP-D4_lengths_Å": [2.25, 2.557], "ωB97M-V_bond_orders": [0.15, 0.06]}], "ωB97M-V_charges_e": {"Ag": 0.73, "C₂H₃N₃": 0.15, "H₂O, on average": 0.06}, "the_ligands'_movable_protons_are_on": {"ring N (like atom 1)": 1}, "most_positive_proton": {"on": "O", "ωB97M-V_charge_e": 0.434, "B3LYP-D4_bond_length_Å": 0.971}, "ωB97M-V_levels_eV": {"highest filled": -9.915, "lowest empty": 0.426}, "ωB97M-V_dipole_D": 5.98, "ωB97M-V_SMD_solvation_energy_kJ_per_mol": -278.5, "CCSD_T1_diagnostic": 0.0126, "B3LYP-D4_zero_point_energy_kJ_per_mol": 284.4, "symmetry_number": 1, "searched": {"relaxations by the learned potential": 528, "constitutions ranked by DFT": 43, "forms that DFT began to relax": 14}, "other_forms": [{"form": "[Ag(C₂H₃N₃)(H₂O)]⁺", "spin": "singlet", "shape": "linear", "donors": {"ring N (like atom 3) of C₂H₃N₃": 1, "H₂O": 1}, "the_ligands'_movable_protons_are_on": {"ring N (like atom 1)": 1}, "free_energy_above_it_with_no_outer_waters_kJ_per_mol": {"ωB97M-V": -1.6, "PBE0-D3(BJ)": -3.9, "r²SCAN-D4": -0.5, "LC-ωPBE-D3(BJ)": -4.8}}, {"form": "[Ag(C₂H₃N₃)(H₂O)]⁺", "spin": "singlet", "shape": "linear", "donors": {"ring N (like atom 1) of C₂H₃N₃": 1, "H₂O": 1}, "the_ligands'_movable_protons_are_on": {"ring N (like atom 3)": 1}, "free_energy_above_it_with_no_outer_waters_kJ_per_mol": {"ωB97M-V": 2.9, "PBE0-D3(BJ)": 1.2, "r²SCAN-D4": 3.4, "LC-ωPBE-D3(BJ)": 0.5}}], "forms_compared_with_outer_waters": {"about": "Each is from its own search, and as DFT left it. Their free energies are by ωB97M-V and the learned potential's vibrations, and are unsure by about 10 kJ/mol. ", "forms": [{"form": "[Ag(C₂H₃N₃)(H₂O)₂]⁺", "spin": "singlet", "shape": "T-shaped", "donors": {"ring N (like atom 3) of C₂H₃N₃": 1, "H₂O": 2}, "the_ligands'_movable_protons_are_on": {"ring N (like atom 1)": 1}, "free_energy_kJ_per_mol": 0}, {"form": "[Ag(C₂H₃N₃)(H₂O)]⁺", "spin": "singlet", "shape": "linear", "donors": {"ring N (like atom 3) of C₂H₃N₃": 1, "H₂O": 1}, "the_ligands'_movable_protons_are_on": {"ring N (like atom 1)": 1}, "free_energy_kJ_per_mol": 8}]}, "its_clusters_with_outer_waters": [{"hydrogen_bonds_given_to_the_outer_waters": 5, "hydrogen_bonds_taken_from_them": 3, "ωB97M-V_charge_on_them_e": 0.14, "B3LYP-D4_bonds_to_the_centre_Å": {"ring N (like atom 3) of C₂H₃N₃": [2.141], "H₂O": [2.211, 2.667]}, "ωB97M-V_chemical_potential_less_that_with_no_outer_waters_kJ_per_mol": 15.6}]}, {"species": "C₂H₃N₃", "spin": "singlet", "the_ligands'_movable_protons_are_on": {"ring N (like atom 1)": 1}, "most_positive_proton": {"on": "N", "ωB97M-V_charge_e": 0.378, "B3LYP-D4_bond_length_Å": 1.02}, "ωB97M-V_most_negative_donor's_charge_e": -0.51, "ωB97M-V_levels_eV": {"highest filled": -10.079, "lowest empty": 1.347}, "ωB97M-V_dipole_D": 4.02, "ωB97M-V_SMD_solvation_energy_kJ_per_mol": -46.5, "CCSD_T1_diagnostic": 0.0138, "B3LYP-D4_zero_point_energy_kJ_per_mol": 157.5, "symmetry_number": 1, "searched": {"relaxations by the learned potential": 132, "constitutions ranked by DFT": 2, "forms that DFT began to relax": 2}, "its_clusters_with_outer_waters": [{"hydrogen_bonds_given_to_the_outer_waters": 1, "hydrogen_bonds_taken_from_them": 3, "ωB97M-V_charge_on_them_e": -0.1, "ωB97M-V_chemical_potential_less_that_with_no_outer_waters_kJ_per_mol": 20.5}, {"hydrogen_bonds_given_to_the_outer_waters": 1, "hydrogen_bonds_taken_from_them": 3, "ωB97M-V_charge_on_them_e": -0.1, "ωB97M-V_chemical_potential_less_that_with_no_outer_waters_kJ_per_mol": 21.4}, {"hydrogen_bonds_given_to_the_outer_waters": 1, "hydrogen_bonds_taken_from_them": 2, "ωB97M-V_charge_on_them_e": -0.1, "ωB97M-V_chemical_potential_less_that_with_no_outer_waters_kJ_per_mol": 20.8}]}, {"species": "[Ag(C₂H₃N₃)₂]⁺", "spin": "singlet", "coordination_number": 2, "shape": "linear", "bonds_to_the_centre": [{"donor": "ring N (like atom 3) of C₂H₃N₃", "B3LYP-D4_lengths_Å": [2.105, 2.105], "ωB97M-V_bond_orders": [0.28, 0.28]}], "ωB97M-V_charges_e": {"Ag": 0.68, "C₂H₃N₃, on average": 0.16}, "the_ligands'_movable_protons_are_on": {"ring N (like atom 1)": 2}, "most_positive_proton": {"on": "N", "ωB97M-V_charge_e": 0.389, "B3LYP-D4_bond_length_Å": 1.021}, "ωB97M-V_levels_eV": {"highest filled": -10.096, "lowest empty": 0.824}, "ωB97M-V_dipole_D": 2.84, "ωB97M-V_SMD_solvation_energy_kJ_per_mol": -243.8, "CCSD_T1_diagnostic": 0.0137, "B3LYP-D4_zero_point_energy_kJ_per_mol": 324.5, "symmetry_number": 2, "searched": {"relaxations by the learned potential": 264, "constitutions ranked by DFT": 24, "forms that DFT began to relax": 9}, "other_forms": [{"form": "[Ag(C₂H₃N₃)₂(H₂O)]⁺", "spin": "singlet", "shape": "T-shaped", "donors": {"ring N (like atom 3) of C₂H₃N₃": 2, "H₂O": 1}, "the_ligands'_movable_protons_are_on": {"ring N (like atom 1)": 2}, "free_energy_above_it_with_no_outer_waters_kJ_per_mol": {"ωB97M-V": 7.4, "PBE0-D3(BJ)": 8.3, "r²SCAN-D4": 5.6, "LC-ωPBE-D3(BJ)": 9.7}}, {"form": "[Ag(C₂H₃N₃)₂]⁺", "spin": "singlet", "shape": "linear", "donors": {"ring N (like atom 3) of C₂H₃N₃": 1, "ring N (like atom 1) of C₂H₃N₃": 1}, "the_ligands'_movable_protons_are_on": {"ring N (like atom 1)": 1, "ring N (like atom 3)": 1}, "free_energy_above_it_with_no_outer_waters_kJ_per_mol": {"ωB97M-V": 4.3, "PBE0-D3(BJ)": 5.0, "r²SCAN-D4": 3.7, "LC-ωPBE-D3(BJ)": 5.2}}], "B3LYP-D4_harmonic_wavenumbers_cm⁻¹": "8 33 36 115 136 174 178 193 278 645 647 668 670 694 705 897 901 905 907 985 985 1017 1020 1082 1084 1164 1167 1195 1197 1289 1291 1330 1332 1424 1426 1515 1517 1572 1573 3278 3278 3286 3289 3579 3582", "B3LYP-D4_atoms_Å": "Ag 0.000 0.000 0.000; C -2.839 -0.583 1.197; N -1.936 -0.804 0.193; C -2.558 -1.644 -0.637; N -3.768 -1.901 -0.139; N -3.967 -1.240 1.022; H -2.647 0.065 2.050; H -2.169 -2.063 -1.564; C 2.307 2.080 -0.079; N 1.937 0.802 -0.189; C 3.100 0.131 -0.454; N 4.148 0.926 -0.509; N 3.625 2.149 -0.270; H 1.667 2.935 0.130; H 3.155 -0.946 -0.603; H 4.216 2.981 -0.253; H -4.490 -2.506 -0.532", "forms_compared_with_outer_waters": {"about": "Each is from its own search, and as DFT left it. Their free energies are by ωB97M-V and the learned potential's vibrations, and are unsure by about 10 kJ/mol. ", "forms": [{"form": "[Ag(C₂H₃N₃)₂]⁺", "spin": "singlet", "shape": "linear", "donors": {"ring N (like atom 3) of C₂H₃N₃": 2}, "the_ligands'_movable_protons_are_on": {"ring N (like atom 1)": 2}, "free_energy_kJ_per_mol": 0}, {"form": "[Ag(C₂H₃N₃)₂(H₂O)]⁺", "spin": "singlet", "shape": "T-shaped", "donors": {"ring N (like atom 3) of C₂H₃N₃": 2, "H₂O": 1}, "the_ligands'_movable_protons_are_on": {"ring N (like atom 1)": 2}, "free_energy_kJ_per_mol": 5}]}, "its_clusters_with_outer_waters": [{"hydrogen_bonds_given_to_the_outer_waters": 2, "hydrogen_bonds_taken_from_them": 2, "ωB97M-V_charge_on_them_e": 0.03, "B3LYP-D4_bonds_to_the_centre_Å": {"ring N (like atom 3) of C₂H₃N₃": [2.103, 2.104]}, "ωB97M-V_chemical_potential_less_that_with_no_outer_waters_kJ_per_mol": 19.9}], "the_first_cluster's_B3LYP-D4_atoms_Å": "Ag 0.000 0.000 0.000; C -2.676 -0.445 1.564; N -1.955 -0.649 0.425; C -2.772 -1.360 -0.364; N -3.918 -1.565 0.278; N -3.874 -0.991 1.500; H -2.309 0.105 2.428; H -2.557 -1.721 -1.367; C 2.354 1.855 -0.830; N 1.959 0.644 -0.418; C 3.113 -0.077 -0.325; N 4.173 0.631 -0.659; N 3.676 1.847 -0.975; H 1.719 2.717 -1.023; H 3.158 -1.119 -0.012; H 4.312 2.628 -1.278; H -4.781 -2.087 -0.051; O 5.287 3.908 -4.581; H 5.231 3.928 -3.596; H 4.474 3.470 -4.873; O -6.094 -2.894 -0.582; H -6.320 -3.665 0.001; H -6.900 -2.316 -0.607; O -6.609 -4.984 1.080; H -6.663 -4.591 1.989; H -7.471 -5.400 0.930; O -8.291 -1.282 -0.597; H -8.205 -0.572 -1.251; H -8.292 -0.827 0.283; O -4.813 -3.385 -2.989; H -4.349 -4.228 -2.883; H -5.292 -3.255 -2.138; O -6.068 -1.169 3.190; H -5.255 -1.077 2.623; H -5.865 -0.704 4.016; O -8.280 -0.172 1.897; H -7.471 -0.483 2.375; H -8.218 0.795 1.899; O 5.424 3.781 -1.819; H 6.330 3.353 -1.789; H 5.488 4.591 -1.291; O 6.940 0.103 -0.782; H 5.959 0.233 -0.743; H 7.069 -0.676 -1.344; O -6.701 -3.818 3.544; H -6.051 -4.201 4.153; H -6.442 -2.868 3.454; O 7.759 2.480 -1.935; H 7.524 1.596 -1.562; H 7.777 2.358 -2.913; O 7.593 2.389 -4.717; H 6.738 2.883 -4.765; H 7.398 1.510 -5.075"}], "run_times": ["a search by a learned potential (OrbMol-v2, with a cheap continuum), with single points by B3LYP-D4 in C-PCM water in PySCF, 3 runs (3 to 18 atoms): 18 to 265 s each on 8 vCPUs (AMD EPYC, Intel Xeon).", "relaxation of the likeliest forms by B3LYP-D4 in C-PCM water, in PySCF, 4 runs (18 to 23 atoms): 332 to 829 s each on 8 vCPUs (AMD EPYC, Intel Xeon).", "a search by a learned potential (OrbMol-v2, with a cheap continuum), with single points and forces by B3LYP-D4 in C-PCM water in PySCF, 2 runs (18 atoms): 256 to 287 s each on 8 vCPUs (Intel Xeon).", "relaxation of the likeliest forms by B3LYP-D4 in C-PCM water, in PySCF, 2 runs (3 to 8 atoms): 17 to 44 s each on 4 vCPUs (AMD EPYC).", "vibrations by B3LYP-D4 in C-PCM water, in PySCF, 4 runs (3 to 12 atoms): 5 to 259 s each on 4 vCPUs (AMD EPYC).", "def2-TZVPD single points in PySCF, in four functionals in SMD water, and in ωB97M-V also in C-PCM and a vacuum, 10 runs (3 to 20 atoms): 11 to 559 s each on 4 vCPUs (AMD EPYC, Intel Xeon).", "vibrations by B3LYP-D4 in C-PCM water, in PySCF, 4 runs (15 to 20 atoms): 167 to 420 s each on 16 vCPUs (AMD EPYC).", "a search for forms with more bound waters by a learned potential (OrbMol-v2, with a cheap continuum), with single points by B3LYP-D4 in C-PCM water in PySCF, 2 runs (18 to 23 atoms): 53 to 71 s each on 8 vCPUs (AMD EPYC, Intel Xeon).", "a search of outer waters by a learned potential (OrbMol-v2, with a cheap continuum), 9 runs (44 to 59 atoms): 694 to 1,049 s each on 32 vCPUs (AMD EPYC, Intel Xeon).", "relaxation with outer waters by B3LYP-D4 in C-PCM water, in PySCF, 9 runs (44 to 59 atoms): 391 to 1,708 s each on 16 vCPUs (AMD EPYC, Intel Xeon).", "def2-TZVPD single points in PySCF, in three functionals in SMD water, 6 runs (44 to 54 atoms): 509 to 1,289 s each on 16 vCPUs (AMD EPYC, Intel Xeon).", "vibrations with outer waters by B3LYP-D4 in C-PCM water, in PySCF, 7 runs (44 to 54 atoms): 1,163 to 2,375 s each on 32 vCPUs (AMD EPYC, Intel Xeon).", "a search by a learned potential (OrbMol-v2, with a cheap continuum), with single points and forces by B3LYP-D4 in C-PCM water in PySCF (23 atoms): 521 s on 16 vCPUs (AMD EPYC).", "def2-TZVPD single points in PySCF, in three functionals in SMD water, 3 runs (53 to 59 atoms): 748 to 1,222 s each on 32 vCPUs (AMD EPYC, Intel Xeon)."]}